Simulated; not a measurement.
{"formula": "FeNi", "space_group": "P4/mmm", "property": "phonon-limited electrical resistivity", "method": {"name": "Harmonic phonons and their coupling to each spin's electrons by linear response in PBEsol, without spin–orbit coupling, and then the Boltzmann equation with the spins held in the ground state's order, whose result our own script scales to the converged plasma energies", "program": "dft", "known_error": "It leaves out magnons and disorder of the spins, and in our tests it gave 0.24 to 0.79 times the measured resistivities of seven magnets that are ordered at 300 K, and Fe's current a polarisation of 21%, against 77% measured in a film (arXiv:2412.20531)."}, "notes": ["The mesh of phonons stands for a supercell 12 Å wide.", "The resistivity that is given without an axis is the inverse of the conductivity's mean over directions, any mean free path is a mean too, and each plasma energy a root mean square.", "The current is shared between the spins by Ziman's formula, as if only phonons scattered, and no collision flipped a spin.", "Magnons and disorder of the spins are left out. They add to the resistivity and mix the two spins' currents, the more so the nearer the ordering temperature is, which isn't calculated here.", "A magnet's phonons are interpolated plainly, with no correction from the mesh for the Fermi surface, which can put λ a fifth or more off.", "These numbers are for spins that are held in order, which can itself make directions differ. If the real crystal orders only below 300 K, or not at all, then at 300 K its current isn't polarised, and any disordered moments may scatter more than the phonons do.", "It's in PBEsol since the DFT code's linear response in r²SCAN doesn't take magnets.", "The remaining notes are on the crystal's structure and ground state.", "r²SCAN can give a metal moments that are too large, or that the real one lacks, and can choose the wrong order."], "caution": "Some of these results are doubtful; see the notes after them.", "values": {"resistivity_300K_microohm_cm": 2.7, "resistivity_by_axis_300K_microohm_cm": {"a": 2.6, "c": 2.8}, "current_weighted_mean_free_path_300K_nm": 48, "currents_spin_polarisation_towards_the_majority_percent": 75, "largest_size_of_that_polarisation_along_any_direction_percent": 77, "carriers_by_spin": {"majority": {"plasma_energy_eV": 5.1, "states_at_fermi_level_per_eV_per_atom": 0.23, "electron_phonon_coupling_lambda": 0.1, "transport_electron_phonon_coupling": 0.084}, "minority": {"plasma_energy_eV": 3.9, "states_at_fermi_level_per_eV_per_atom": 0.4, "electron_phonon_coupling_lambda": 0.31, "transport_electron_phonon_coupling": 0.34}}}, "measured": ["Measured on Fe50Ni50 (Fm-3m): resistivity 45 μΩ cm.", "Measured on FeNi (alloy, Fm-3m): resistivity 37 μΩ cm (300 K, four-point probe).", "Measured on Ni50Fe50 (Fm-3m): resistivity 45 μΩ cm (nominal composition, typical value)."], "structure": {"cell": {"a": 2.513, "c": 3.533}, "sites": [["Fe", "1a", 0, 0, 0], ["Ni", "1d", 0.5, 0.5, 0.5]], "relaxed_in": "r²SCAN", "starting_structure": "a measured one from the Crystallography Open Database"}, "ground_state": {"method": "r²SCAN", "program": "dft", "energy_above_hull_meV_per_atom": 0, "magnetic_order": "ferromagnetic"}, "notes_on_the_results": {"notes": ["The values aren't for the structure given, but for the one to which it relaxes again in PBEsol, where its volume is 3.6% smaller. The moments within its atoms' spheres are 13% below the ground state's, and its net moment is 3.15 μB per formula unit, against the ground state's 3.53.", "Any mean free path isn't scaled to the converged plasma energies, and its convergence wasn't checked. With an eighth of the points on the mesh for the Fermi surface, the resistivity differs by up to 2%. For any spin that carries much of the current, the full mesh's density of states is within 3% of the converged one. The phonons' own mesh wasn't refined."]}, "run_times": {"this_property": ["PBEsol single point (2 atoms, 392 k-points, spin-polarised): 5 s on 4 vCPUs (AMD EPYC).", "PBEsol relaxation, 2 runs (2 atoms, spin-polarised, 6 steps): 15 s (3,920 k-points) and 33 s (9,386 k-points) on 4 vCPUs (AMD EPYC).", "PBEsol DFPT electron–phonon coupling with its ground state and Boltzmann resistivity (2 atoms, 1,728 k-points, 64-point q-mesh, 32,768-point fine k- and q-mesh, spin-polarised): 10 min on 16 vCPUs (AMD EPYC).", "Together these used 2.8 vCPU-hours."]}}